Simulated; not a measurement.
{"formula": "FrNpBr6", "space_group": "R-3m", "property": "relaxed structure and formation energy", "method": {"name": "r²SCAN+rVV10", "program": "dft", "known_error": "On compounds of Pa to Cm in our tests, with or without rVV10, it missed over 50 measured formation enthalpies by 0.07 to 0.08 eV per atom and 147 volumes by 2.2% on average."}, "notes": ["DFT took every step of the relaxation. No distortion of lower symmetry was looked for, except any that an order of spins or orbitals brings, so the crystal may be unstable against one.", "A partly filled 5f shell has several states in r²SCAN, and a calculation can end in one that is up to 0.1 eV per atom above the lowest, with another gap and another ranking of the magnetic orders.", "The moments on neptunium are the spins alone, without the orbital moment, which opposes the spin and is usually as large or larger. The real moments on neptunium, and their order, may be quite different, or they may vanish.", "Francium and neptunium have no stable isotopes, so this crystal is radioactive.", "Its gap is called direct or indirect in the zone of the magnetic cell, which is twice as large as the crystal's primitive cell and folds its bands. r²SCAN puts the filled 5f levels of neptunium too high and the empty ones too low, so the real gap may be much wider than r²SCAN's, as it was by 1.5 to 2 eV in our tests of three dioxides.", "r²SCAN+rVV10 can choose the wrong magnetic order, or give one to a crystal that really has none."], "caution": "Some of these results are doubtful; see the notes after them.", "structure": {"cell": {"a": 10.433, "c": 9.542}, "sites": [["Fr", "3a", 0, 0, 0], ["Np", "3b", 0, 0, 0.5], ["Br", "18h", 0.1207, 0.8793, 0.6628]], "relaxed_in": "r²SCAN+rVV10", "before_relaxation": {"source": "a guess, made by putting other elements into another crystal's structure, with its cell estimated from like compounds, by learned potentials and a fit to DFT's volumes", "space_group": "R-3m", "cell": {"a": 10.704, "c": 9.657}, "sites": [["Fr", "3a", 0, 0, 0], ["Np", "3b", 0, 0, 0.5], ["Br", "18h", 0.1185, 0.8815, 0.6627]]}}, "values": {"formation_energy_eV_per_atom": -1.538, "band_gap_eV": 0.9, "gap_is_direct": false, "least_direct_gap_eV": 0.94, "density_g_per_cm3": 5.2, "volume_Å3_per_atom": 37.48, "magnetic_order": "antiferromagnetic", "kind_of_order_is_decided_in_this_method": true, "net_moment_μB_per_formula_unit": 0.0, "dimensions_of_bonding": 3, "is_polar": false, "nearest_neighbours_Å": {"Np–Br": 2.68, "Fr–Br": 3.84}, "neighbours": {"Fr": "12 Br (6 at 3.84 and 6 at 3.89 Å)", "Np": "6 Br at 2.68 Å [NpBr₆ octahedron]", "Br": "1 Np at 2.68 Å and 2 Fr at 3.84 and 3.89 Å"}}, "notes_on_the_results": {"notes": ["The formation energy is relative to bcc Fr (a calculated form, as the solid has never been made), α-Np and solid Br₂.", "No energy above the hull was calculated in this method.", "An order of the f orbitals strains the crystal by up to 0.5%, which is averaged out in the structure that is given.", "The f electrons can settle in several states here, and a plain start needn't reach the lowest. So after a first relaxation and search of the magnetic orders, the DFT code searched for it, on coarse settings and with no symmetry imposed. The r²SCAN+rVV10 structure and order were then found again, starting from that search's orbitals, which have less symmetry than the structure that is given, as the final ones may. A lower state may still exist, as in a larger cell. Each search of the orbitals was also tried with a negligible U, of 10⁻⁶ eV, which can change where it ends. The crystal isn't compared with competing phases, since their orbitals weren't searched in that way. The ground state wasn't run with spin–orbit coupling."]}, "run_times": {"relaxation_and_ground_state": ["r²SCAN+rVV10 single point, 22 runs: from 28 s (8 atoms, 80 k-points, light settings) to 5.6 min (16 atoms, 36 k-points, spin-polarised) on 4 vCPUs (Intel Xeon), summing to 39 min.", "r²SCAN+rVV10 single point, 3 runs (16 atoms, spin-polarised, light settings): from 19 s (50 k-points) to 55 s (40 k-points) on 16 vCPUs, summing to 1.9 min.", "r²SCAN+rVV10 relaxation, 6 runs (spin-polarised): from 80 s (8 atoms, 144 k-points, 7 steps) to 10 min (16 atoms, 45 k-points, 7 steps) on 16 vCPUs, summing to 27 min.", "r²SCAN+rVV10 relaxation (16 atoms, 72 k-points, spin-polarised, 4 steps): 9.1 min on 32 vCPUs (Intel Xeon).", "r²SCAN+rVV10 relaxation, 3 runs (8 atoms, spin-polarised): from 6.3 min (75 k-points, 7 steps) to 9.6 min (144 k-points, 2 steps) on 4 vCPUs (Intel Xeon), summing to 23 min.", "r²SCAN+rVV10 relaxation, with its SCF unconverged (16 atoms, 72 k-points, spin-polarised): 6.3 min on 16 vCPUs (Intel Xeon).", "r²SCAN+rVV10 search for the lowest filling of the orbitals, 6 runs (spin-polarised, light settings): from 40 s (8 atoms, 12 k-points) to 3.3 min (16 atoms, 9 k-points) on 4 vCPUs (Intel Xeon), summing to 12 min.", "r²SCAN+rVV10 single point with band energies, 2 runs (16 atoms, 72 k-points, spin-polarised): 2.3 min (bands at 128 k-points) and 6.8 min (bands at 97 k-points) on 16 vCPUs (Intel Xeon).", "Together these used 22 vCPU-hours."]}}